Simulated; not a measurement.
{"film": "amorphous In–Ga–Zn oxide (In:Ga:Zn = 1:1:4)", "defect": "one added H", "series": "Added H atoms in amorphous In–Ga–Zn oxide (In:Ga:Zn = 1:1:4), from site to site", "method": "Plane-wave PAW DFT in our DFT code, at the one k-point (¼, ¼, ¼) and at the film's own fixed lattice. r²SCAN found the structures, with the middle of a smooth cutoff at 330 eV in the searches and then at 540 eV. HSE06, DD-PBE0 and HISS are single points at those structures, at 510 eV. DD-PBE0 has 1/ε∞ = 0.272 of exact exchange, by the film's calculated ε∞, and HISS is a double range-separated hybrid. An even number of electrons was relaxed without spin, and then tested for a lower magnetic state in r²SCAN, but in the hybrids only at saddles with a narrow gap. \"HSE06, relaxed\" is no single point, but has each structure converged again in HSE06. At each charge DFT relaxed starting structures about the site, and for a full shell that stayed there a learned potential proposed more. The lowest form at the site was taken, which needn't be the lowest in the cell. Where hops were searched, it then settled, step by step, into any lower minimum that it reaches with its electrons kept, either over less than 0.2 eV or, if that minimum is no hop away, by a way no higher than its lowest hop. Values are for the settled form unless they say otherwise. H was searched throughout one sphere, of radius 3.5 Å about an O, so its forms lie at different places. At +1 it's a hydroxyl. At −1 it was searched as H⁻ on metal, and separately as a hydroxyl beside two electrons that metals trap within 4.2 Å of the H, and a level takes the lower of those in each method unless it says otherwise. That second search mostly began by drawing two metals together as the O between them made way. It had no learned potential, hops or settling, so how fast its form arises is unknown, and charge 0 wasn't started from it. A formation energy has the Fermi level at the conduction edge, counts O from ½O₂ and H from ½H₂ at rest, and has Kumagai and Oba's correction for a charge's images. A level (q/q′) is the Fermi level at which those charges tie. Levels are counted from the same method's conduction edge in the perfect cell, with its atoms at rest, so a negative one is in the gap and a positive one in the band. That edge is at Γ, from a 2×2×2 mesh. Electrons that spread over more than a quarter of the atoms are the band's, and give no value. Atoms' shares and charges, lengths and harmonic wavenumbers are r²SCAN's. A free energy adds the ideal gas and three modes for each atom that comes or goes, and no other change in the film's vibrations or edges. To see whether the glass itself had relaxed, each full shell's form was undone, with any missing O put back in the best of up to 25 holes. A form one hop away wasn't, and may include such a gain. It's the end of one of the lowest few hops, and others may end lower. In, Ga and Zn count as bonded to O within 2.65, 2.35 and 2.5 Å, and to H within 2.45, 2.2 and 2.25. A bond to O is broken or made if it passes that by 0.15 Å on both sides. Coordinates are in Å from the O, the vacant site, the H or the middle of two H.", "film's_making": "The film is modelled by 6 cubic, periodic and stoichiometric cells of 156 atoms, with no surface and no hydrogen of their own. A learned potential cooled each from a melt, at 10 K/ps from 1,900 to 700 K, at no pressure. 2 more of this film's cells were dropped for beginning to crystallise. r²SCAN relaxed the cells to zero pressure, though a cube keeps a shear stress of about 1 GPa, and aged them: it put a vacancy (neutral, and +2) or a proton at each O, or a hydride beside each metal atom, relaxed, undid that and relaxed again, and kept any form that was over 0.04 eV lower with no O–O or metal–metal bond. A wider search can still find lower ones. A sputtered or ALD film isn't made so, and its structure may differ.", "known_errors": "At 34 sites r²SCAN's search was repeated with twice the effort and another seed. Of their 60 forms, 49 kept their energy within 0.05 eV. Seven came out lower, by up to 0.4 eV (about 30% of r²SCAN's gap), and four higher, by up to 0.75. Forms in five compositions were relaxed again in cells eight times as large, in r²SCAN at the lower cutoff and with no new search. Some bare vacancies then gave their electrons to the band, and fell by 0.4 to 1.5 eV (30% of r²SCAN's gap or more), so the small cell can hold forms that a film wouldn't. They were all three neutral ones whose filled level lay within 0.3 eV of the conduction edge, three of 13 from there to 0.7, and seven of nine at +1 within 0.6, but none of 13 deeper forms. With electrons kept at the defect, 39 levels moved by 0.05 eV (root mean square; 4% of that gap), and 81 formation energies by 0.06, but 20 others, in which more than five atoms move over 0.5 Å, by 0.18 (15%). At the same structures, 16 r²SCAN levels differed in VASP by 0.04 eV, and 40 formation energies by 0.07 (root mean squares; 3 and 5% of the gap). From each method's conduction edge, 29 levels lay on average 0.57 eV higher in r²SCAN than in the RPA with G₀W₀'s edge, and 0.40 higher in HSE06 (19 and 14% of G₀W₀'s gap). DD-PBE0's and HISS's differed from the RPA's by 2 and 5% of it (root mean squares), though their gaps are 17% wider. Those tests were made before the hydroxyl was searched at −1. With about twice the starts its energy stayed within 0.05 eV at 17 of 24 sites, fell at six, by up to 0.3 eV (about 25% of r²SCAN's gap), and rose at one, by 0.4. A site then also starts from the whole cell's other minima, which lowered about one in eight, by a median of 0.3 eV and up to 1.2. Others may be missed by as much. In cells eight times as large, 20 forms with two electrons trapped beside one H were relaxed again too. Five of the nine whose filled level lay over r²SCAN's conduction edge or within 0.3 eV of it gave them to the band, but none of 11 deeper ones. With their electrons kept, their levels moved by 0.05 eV (root mean square; 3% of r²SCAN's gap). With the hydroxyl, 13 r²SCAN levels differed in VASP by 0.02 eV (2% of the gap), and 11 lay on average 0.57 eV over the RPA's, HSE06's 0.36 over, DD-PBE0's 0.04 under and HISS's 0.06 over (19, 12, 1 and 2% of G₀W₀'s gap). The correction for images puts its whole charge at the H, which by a model of two point charges lowers its level by about 0.02 eV.", "lab_check": "We found no measured thermodynamic level or formation energy of this defect in an amorphous film, so those and their trends with composition are unchecked. r²SCAN and HSE06 make H a shallow donor in crystalline ZnO, In₂O₃ and β-Ga₂O₃, as H or muonium is observed to be, while DD-PBE0 and HISS put its (+1/−1) level 0.3 eV under β-Ga₂O₃'s conduction edge. In dense amorphous InGaZnO₄ each method makes the lowest H⁺ stabler than the lowest H⁻ up to the conduction edge, in all eight cells, and in HSE06 no neutral atom was stable at any of 58 sites, as measured carriers and muons imply. A hydroxyl beside two trapped electrons, which was searched after that check, is stabler than the cell's lowest H⁺ at the edge in one of them in DD-PBE0 and HISS, and in none in r²SCAN or HSE06. With no bar set, H⁻'s filled level there (at the 50 or so sites where it stood out from the valence band) was on average 27% shallower in HSE06 than a measured state that grows with H but may be OH's, and 3 to 6% deeper in HISS and DD-PBE0. Five of hydrogen's harmonic wavenumbers in crystalline ZnO and In₂O₃ were 5.3% from measured ones in r²SCAN (root mean square, with the stretches' anharmonicity taken out), which just misses our bar of 5%. HSE06's gap of amorphous InGaZnO₄ is 21% under measured ones, and DD-PBE0's and HISS's are 8 to 9% over.", "cell": {"atoms": "In12 Ga12 Zn48 O84", "side_Å": 12.51, "film's_density_g/cm³": 5.7}, "site": "cell 6, site 102, an O that was chosen at random, apart from its cell's others", "cell's_gap_eV": {"r²SCAN": 1.17, "HSE06": 2.35, "DD-PBE0": 3.26, "HISS": 3.24, "HSE06, relaxed": 2.42}, "calculated_static_permittivity_in_the_correction": 12.2, "charges": [{"charge": "+1", "starting_structures": "52, of which 12 went to another place or bonding", "hydrogen_is": "a hydroxyl", "hydrogen": [{"nearest_O_Å": 1.008, "next_O_Å": 1.69, "between_those_O_Å": 2.68, "nearest_O's_metals": "Ga at 1.92 Å (5 O), Zn at 2.00 Å (4 O), In at 2.35 Å (6 O)", "Bader_charge_e": 0.63}], "from_the_chosen_site_Å": 2.97, "film's_change": {"furthest_move": "Zn by 0.70 Å", "move_over_0.5_Å": "1 Zn", "bonds_broken": "1 Zn–O", "bonds_made": "1 Zn–O"}, "atoms_within_3.5_Å_xyz": "H 0.00 0.00 0.00; O -0.62 0.64 0.47; O 0.79 -1.29 -0.74; Zn -2.35 -0.03 -0.27; Ga -0.54 0.15 2.33; Zn 1.87 -1.59 0.77; O 1.46 0.10 2.12; O 0.82 1.09 -2.25; In -0.56 2.41 -1.08; Ga 1.58 -0.61 -2.27; O -1.91 1.00 -2.02; Zn -0.47 -2.84 -0.72; O -2.21 -1.93 -0.54; O 2.94 1.57 -0.02; O -0.39 -1.55 3.04; Ga 2.46 1.65 1.81", "H's_wavenumbers_cm⁻¹": [2921, 1254, 1012], "formation_energy_eV": {"r²SCAN": -0.45, "HSE06": -0.2, "DD-PBE0": 0.2, "HISS": 0.23, "HSE06, relaxed": -0.17}, "of_which_the_images'_correction_in_r²SCAN_eV": 0.11, "a_lower_form_one_hop_away": {"hop": "the proton moves to another O", "barrier_in_r²SCAN_eV": 0.81, "formation_energy_eV": {"r²SCAN": -0.71, "HSE06": -0.44, "DD-PBE0": -0.06, "HISS": -0.09, "HSE06, relaxed": -0.42}}, "to_add_for_a_free_energy_eV": {"for its H, against 0.05 bar of H₂": {"100 °C": 0.44, "250 °C": 0.57}}}, {"charge": "0", "searched_without": "any start from the hydroxyl beside trapped electrons, which with one electron may be a form too, and the lowest", "starting_structures": "3, of which 1 gave electrons to the conduction band", "hydrogen_is": "H on metal", "hydrogen": [{"nearest_O_Å": 2.209, "its_metals": "Zn at 1.83 Å (4 O), Zn at 2.09 Å (4 O)", "Bader_charge_e": -0.14}], "from_the_chosen_site_Å": 2.57, "film's_change": {"furthest_move": "O by 0.34 Å"}, "formation_energy_eV": {"r²SCAN": 2.22, "HSE06": 2.5, "DD-PBE0": 2.52, "HISS": 2.64, "HSE06, relaxed": 2.45}}, {"charge": "−1", "searched_as": "H⁻ on metal", "starting_structures": "45, of which 7 went to another place or bonding and 6 gave electrons to the conduction band", "hydrogen_is": "H on metal", "hydrogen": [{"nearest_O_Å": 2.444, "its_metals": "Zn at 1.81 Å (4 O), Ga at 1.85 Å (5 O), Zn at 2.22 Å (4 O)", "Bader_charge_e": -0.5}], "from_the_chosen_site_Å": 2.54, "film's_change": {"furthest_move": "Ga by 0.82 Å", "move_over_0.5_Å": "1 Ga, 1 Zn and 1 O", "bonds_broken": "1 In–O, 1 Ga–O and 1 Zn–O", "bonds_made": "1 Ga–O and 1 Zn–O"}, "atoms_within_3.5_Å_xyz": "H 0.00 0.00 0.00; Zn 1.77 -0.36 -0.07; Ga -0.33 1.28 1.29; Zn -0.32 -1.60 -1.50; O -0.24 -0.28 2.42; O 1.70 1.39 1.26; Zn -1.99 1.18 -1.07; O -0.85 2.40 -0.12; O 1.46 -0.86 -1.91; O -2.07 -0.71 -1.40; Zn -0.31 -2.15 1.67; O 0.09 -2.90 -0.05; O 2.07 -1.61 1.46; O -2.43 1.04 1.72; In 1.90 -0.04 2.88; Zn -3.18 -1.41 0.04", "H's_wavenumbers_cm⁻¹": [1163, 1048, 796], "highest_filled_Kohn–Sham_level_with_over_8%_on_H,_where_near_or_over_the_valence_edge_eV": {"r²SCAN": -0.82, "HSE06": -1.76, "DD-PBE0": -2.64, "HISS": -2.54, "HSE06, relaxed": -1.78}, "formation_energy_eV": {"r²SCAN": 1.65, "HSE06": 1.48, "DD-PBE0": 1.08, "HISS": 1.16, "HSE06, relaxed": 1.44}, "of_which_the_images'_correction_in_r²SCAN_eV": 0.06, "to_add_for_a_free_energy_eV": {"for its H, against 0.05 bar of H₂": {"100 °C": 0.3}}}, {"charge": "−1", "searched_as": "a hydroxyl beside two trapped electrons", "starting_structures": "95, of which 53 gave electrons to the conduction band, 19 went to another place or bonding and 4 trapped their charge elsewhere in the film", "hydrogen_is": "a hydroxyl", "hydrogen": [{"nearest_O_Å": 1.025, "next_O_Å": 1.54, "between_those_O_Å": 2.56, "nearest_O's_metals": "Zn at 2.01 Å (4 O), Zn at 2.06 Å (3 O), Zn at 2.08 Å (5 O)", "Bader_charge_e": 0.62}], "trapped_electrons": {"of_the_highest_filled_level": "Zn with 3 O has 17% (and gains 0.46 e), Zn with 3 O has 14% (and gains 0.42 e), Zn with 3 O has 12% (and gains 0.32 e)", "closest_of_those_metals": "Zn–Zn at 2.44 Å, against 2.83 in the perfect film"}, "from_the_chosen_site_Å": 2.97, "film's_change": {"furthest_move": "O by 2.59 Å", "move_over_0.5_Å": "7 O, 4 Zn and 1 In", "bonds_broken": "1 In–O and 8 Zn–O", "bonds_made": "2 In–O and 5 Zn–O"}, "atoms_within_3.5_Å_xyz": "H 0.00 0.00 0.00; O -0.02 -0.96 -0.37; O 0.03 1.30 0.83; Zn -1.24 -1.55 1.18; Zn -0.93 -0.97 -2.16; Zn 1.64 1.95 -0.04; Zn 1.93 -1.63 -0.57; O -2.06 0.66 -1.86; Zn 0.06 0.84 2.75; O -0.08 -1.09 2.78; O 2.95 0.11 -0.55; O -2.71 -0.11 1.29; O 1.08 2.17 -1.95; Zn -0.88 2.34 -2.01; Ga -3.23 0.49 -0.41; In -1.10 3.12 1.12", "H's_wavenumbers_cm⁻¹": [2575, 1219, 1164], "trapped_electrons'_Kohn–Sham_level_eV": {"r²SCAN": -0.36, "HSE06": -1.06, "DD-PBE0": -1.89, "HISS": -1.61, "HSE06, relaxed": -1.03}, "formation_energy_eV": {"r²SCAN": 1.59, "HSE06": 1.52, "DD-PBE0": 1.15, "HISS": 1.37, "HSE06, relaxed": 1.47}, "of_which_the_images'_correction_in_r²SCAN_eV": 0.1, "relaxed_at_+1,_in_r²SCAN_at_the_lower_cutoff": {"over_the_form_given_at_+1_eV": 1.79, "film's_furthest_atom_from_its_first_place_Å": 2.43}}], "level_(+1/−1)_from_the_conduction_edge_eV": {"r²SCAN": 1.02, "HSE06": 0.84, "DD-PBE0": 0.44, "HISS": 0.47, "HSE06, relaxed": 0.81}, "that_level_with_each_form_at_−1_eV": {"searched as H⁻ on metal": {"r²SCAN": 1.05, "HSE06": 0.84, "DD-PBE0": 0.44, "HISS": 0.47, "HSE06, relaxed": 0.81}, "searched as a hydroxyl beside two trapped electrons": {"r²SCAN": 1.02, "HSE06": 0.86, "DD-PBE0": 0.48, "HISS": 0.57, "HSE06, relaxed": 0.82}}, "that_level_with_the_lower_forms_one_hop_away_eV": {"r²SCAN": 1.15, "HSE06": 0.96, "DD-PBE0": 0.57, "HISS": 0.62, "HSE06, relaxed": 0.93}, "stable_charge_at_the_conduction_edge,_before_any_hop": {"r²SCAN": "+1", "HSE06": "+1", "DD-PBE0": "+1", "HISS": "+1", "HSE06, relaxed": "+1"}, "those_methods_agree_on_it": true, "repeats": [{"method": "Exact exchange with RPA correlation in our DFT code, on r²SCAN's orbitals, with a screening cutoff of 200 eV and at the same k-point and structures. The program warns of so coarse a mesh, but in one InGaZnO₄ cell a 2×2×2 one moved a level and two barriers by under 0.01 eV (about 1% of a barrier). The gap and the edge are G₀W₀'s, on r²SCAN, with a 2×2×2 mesh and a screening cutoff of 100 eV, and the images' correction is r²SCAN's.", "cell's_gap_eV": 2.81, "level_(+1/−1)_with_the_first_form_at_−1,_from_the_conduction_edge_eV": 0.43}], "notes": ["At charge +1, the film doesn't go back once the defect is undone, but in r²SCAN stays 0.06 eV over where it began.", "In the second form at −1, the film doesn't go back once the defect is undone, but in r²SCAN stays 1.98 eV over where it began."], "note_on_the_runs": "A run of rough relaxations has up to four, with the time of all and the steps of the longest.", "run_times": ["rough r²SCAN relaxations of a search, in our DFT code, 32 runs (156 to 157 atoms): 54 to 416 s each on 8 vCPUs (AMD EPYC, Intel Xeon).", "relaxations with a learned potential, and not DFT, 2 runs (157 atoms): 6 s each on one shared H100.", "r²SCAN relaxation and single point, in our DFT code, 6 runs (156 to 157 atoms): 144 to 923 s each on 8 vCPUs (AMD EPYC, Intel Xeon).", "single points in HSE06, DD-PBE0, HISS, with the search for lower states, in our DFT code, 4 runs (156 to 157 atoms): 37 to 65 s each on one H200.", "HSE06 relaxation and single point, in our DFT code, 4 runs (156 to 157 atoms): 20 to 37 s each on one H200.", "r²SCAN force constants by finite differences, in our DFT code, 3 runs (157 atoms): 270 to 374 s each on 8 vCPUs (AMD EPYC).", "the molecule H₂ in each method, in our DFT code (2 atoms): 51 s on one H200.", "rough r²SCAN relaxations of a search, in our DFT code, 27 runs (156 to 157 atoms): 109 to 2,170 s each on 4 vCPUs (AMD EPYC, Intel Xeon).", "single points in HSE06, DD-PBE0, HISS, with the search for lower states, in our DFT code (157 atoms): 40 s on one H100.", "HSE06 relaxation and single point, in our DFT code (157 atoms): 28 s on one H100.", "single point with r²SCAN, then GW, in our DFT code (156 atoms): 40 s on one H200.", "single point with r²SCAN, then the RPA, in our DFT code, 2 runs (157 atoms): 74 to 78 s each on one H200.", "r²SCAN relaxation and single point, in our DFT code (156 atoms): 14 s on one H200.", "single points in r²SCAN, HSE06, DD-PBE0, HISS, with the search for lower states, in our DFT code (156 atoms): 92 s on one H200.", "single points in HSE06, with the search for lower states, in our DFT code (156 atoms): 33 s on one H200."]}